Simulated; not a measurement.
{"formula": "Cm2SiO4(CO3)", "space_group": "P-1", "property": "refractive index and optical absorption", "method": {"name": "r²SCAN by independent particles, moved to HSE06's gap, without excitons, local fields, phonons or spin–orbit coupling", "program": "dft", "known_error": "We have no test on magnets, and in our tests on 54 other crystals with direct gaps over 1.2 eV, it missed the refractive index measured below the gap by 3% on average."}, "notes": ["In a magnet one shift for all transitions is crude, and those within an ion's own shell, which colour many such crystals, are missing. If p, d or f levels of Cm form a band edge, spin–orbit coupling mixes them, which can brighten a weak or forbidden transition, though not one that parity forbids. r²SCAN misplaces the f levels of Cm, so the transitions from or to them are unreliable.", "Spin–orbit coupling, which is left out, narrows the band gap by an estimated 0.65 eV, and may move the onsets by as much.", "The onsets share the error of HSE06's gap. We have no test on such magnets, and in our tests on four magnetic dioxides of actinides HSE06 missed the measured gap by 0.3 eV on average.", "Coordinates of k are in the reciprocal axes of the conventional cell.", "The remaining notes are on the crystal's structure and ground state.", "Nearly all the compounds of Cm from which the hull is built are copies of like elements' compounds, so a missing competing phase is likelier than usual.", "The gap in r²SCAN is typically 20 to 30% too narrow, by our tests.", "With spin–orbit coupling a gap in r²SCAN is usually too narrow, so it needn't be nearer the real one than the gap without.", "r²SCAN can choose the wrong magnetic order, or give one to a crystal that really has none."], "values": {"refractive_index_at_long_wavelengths": 1.84, "electronic_permittivity": 3.38, "refractive_index_at_589_nm": 1.86, "refractive_index_at_589_nm_by_polarisation": {"at 15° from c": 1.81, "at 26° from b": 1.88, "at 39° from a": 1.89}, "birefringence_at_long_wavelengths": 0.078, "birefringence_at_589_nm": 0.081, "abbe_number": 63, "onset_of_direct_absorption_at_1_per_μm_eV": 6.47, "onset_above_band_gap_eV": 0.08, "onset_of_direct_absorption_at_10_per_μm_eV": 6.68, "direct_absorption_at_589_nm_per_μm": 0, "efficiency_of_an_ideal_solar_cell_0.5_μm_thick_by_direct_absorption_percent": 0.0}, "structure": {"cell": {"a": 6.616, "b": 6.666, "c": 6.86, "alpha": 94.15, "beta": 117.44, "gamma": 91.56}, "sites": [["Cm", "2i", 0.2195, 0.3591, 0.2944], ["Cm", "2i", 0.247, 0.0945, 0.7939], ["Si", "2i", 0.2487, 0.8499, 0.2703], ["C", "2i", 0.317, 0.5947, 0.7668], ["O", "2i", -0.0071, 0.2728, 0.9073], ["O", "2i", 0.174, 0.7249, 0.7528], ["O", "2i", 0.1661, 0.0213, 0.4012], ["O", "2i", 0.238, 0.4185, 0.6611], ["O", "2i", 0.4007, 0.6867, 0.4298], ["O", "2i", 0.3759, 0.9679, 0.1534], ["O", "2i", 0.4682, 0.3624, 0.1194]], "relaxed_in": "r²SCAN", "starting_structure": "a guess, made by putting other elements into another crystal's structure, with its cell estimated from like compounds, by learned potentials and a fit to DFT's volumes"}, "ground_state": {"method": "r²SCAN", "program": "dft", "energy_above_hull_meV_per_atom": 0, "magnetic_order": "antiferromagnetic"}, "notes_on_the_results": {"notes": ["Every transition is moved up by 2.04 eV, which makes the least direct gap 6.40 eV, as in HSE06. That is also its band gap, to within 0.02 eV.", "The transition across r²SCAN's least direct gap, at the zone-boundary point k = (0, 0, 0.5), is forbidden or nearly so: its Kane energy 2|p|²/m is under 0.01 eV. The first transition at that point whose mean Kane energy is 1 eV or more lies 2.65 eV higher.", "The polarisations' onsets lie close together: their spread, from where one reaches 1 per μm to where all do, is 0.04 eV.", "Up to 13 eV, the mean ε₂, smoothed by 0.1 eV, has peaks of 1.2 at 7.0 eV and 4.0 at 11.1 eV."]}, "run_times": {"this_property": ["HSE06 single point with band energies (22 atoms, 3×3×3 k-mesh, bands at 7 k-points, spin-polarised): 6.3 min on 16 vCPUs (Intel Xeon).", "r²SCAN single point with independent-particle optics, 2 runs (22 atoms, 180 k-points, spin-polarised): 3.4 min (1 k-point for the optics, 85 empty bands) and 24 min (109 empty bands, k·p interpolation between the k-points) on 16 vCPUs (Intel Xeon).", "Together these used 9.0 vCPU-hours."]}}